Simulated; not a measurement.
{"formula": "Ag2InGaTe4", "space_group": "I-4", "property": "Seebeck coefficient against doping and temperature", "of": {"carriers": "holes"}, "method": {"name": "Boltzmann equation at a constant relaxation time, on r²SCAN's bands with spin–orbit coupling and without rVV10", "program": "The DFT code and BoltzTraP2 26.3.1", "known_error": "In our tests on 18 doped crystals with gaps under 1 eV in r²SCAN, it missed 76 measured coefficients by 24 μV/K in the median, and nine in ten by under 100."}, "notes": ["BoltzTraP2 interpolated the bands from 193 k-points that symmetry leaves distinct, and misses further points near the edges by about 2 meV.", "The undoped values hang on the gap, and the coefficient above all on the assumption that electrons and holes have the same relaxation time. At 300 and 600 K they hold only for a perfect crystal, since a real one's defects can outnumber so few carriers. At 300 K the coefficient can be tens of μV/K off, since the sums count no state over 18 kT from the Fermi level.", "Each mass is that of one parabolic band with as many holes and the same conductivity or Seebeck coefficient. Those are of the holes alone, and count the undoped crystal's own among them.", "The values without an axis are for grains of all orientations side by side.", "While one sign of carrier conducts, the coefficient depends on how the relaxation time changes with energy, and not on its length. The second set of values has scattering in proportion to the density of states, which in doped crystals missed measurements by more, nearly always falling short, and sometimes had the wrong sign.", "The highest power factor is sought among the dopings of 10¹⁷ to 10²¹ per cm³ that give the coefficient the carriers' own sign, and leave the Fermi level within 0.5 eV of the gap.", "Doping only moves the Fermi level in the static crystal's bands, which is crude at 10²¹ per cm³. Phonon drag and polarons are left out, and whether the crystal can be so doped or so heated isn't calculated.", "The remaining notes are on the crystal's structure and ground state.", "r²SCAN+rVV10 puts Cu's and Ag's filled d levels too high, so such a compound's gap is typically 0.6 to 1.1 eV too narrow, and can close.", "With spin–orbit coupling a gap in r²SCAN+rVV10 is usually too narrow, so it needn't be nearer the real one than the gap without."], "caution": "Some of these results are doubtful; see the notes after them.", "values": {"net_doping_per_cm3": [1e+18, 1e+19, 1e+20, 1e+21], "seebeck_coefficient_microvolt_per_K": {"300 K": [412, 234, 102, 32], "600 K": [529, 350, 176, 64], "900 K": [76, 402, 232, 92]}, "seebeck_coefficient_with_scattering_by_density_of_states_microvolt_per_K": {"300 K": [296, 130, 53, 5], "600 K": [210, 244, 102, 12], "900 K": [-330, 74, 142, 23]}, "seebeck_coefficient_by_axis_microvolt_per_K": {"a": {"300 K": [436, 251, 103, 32], "600 K": [536, 356, 177, 62], "900 K": [74, 403, 231, 88]}, "c": {"300 K": [381, 209, 100, 34], "600 K": [517, 338, 175, 68], "900 K": [80, 399, 233, 99]}}, "conductivity_over_relaxation_time_1e18_per_ohm_m_s": {"300 K": [0.063, 0.58, 5.1, 38], "600 K": [0.053, 0.52, 4.8, 36], "900 K": [0.12, 0.47, 4.4, 34]}, "conductivity_over_relaxation_time_by_axis_1e18_per_ohm_m_s": {"a": {"300 K": [0.053, 0.53, 5.1, 37], "600 K": [0.051, 0.5, 4.8, 35], "900 K": [0.11, 0.46, 4.4, 33]}, "c": {"300 K": [0.082, 0.7, 5.2, 39], "600 K": [0.058, 0.55, 4.9, 38], "900 K": [0.12, 0.49, 4.6, 36]}}, "undoped_seebeck_coefficient_microvolt_per_K": {"300 K": -633, "600 K": -319, "900 K": -206}, "undoped_seebeck_coefficient_with_scattering_by_density_of_states_microvolt_per_K": {"300 K": -879, "600 K": -440, "900 K": -289}, "undoped_seebeck_coefficient_by_axis_microvolt_per_K": {"a": {"300 K": -672, "600 K": -323, "900 K": -208}, "c": {"300 K": -566, "600 K": -312, "900 K": -201}}, "undoped_conductivity_over_relaxation_time_1e18_per_ohm_m_s": {"300 K": 3.1e-05, "600 K": 0.015, "900 K": 0.15}, "undoped_conductivity_over_relaxation_time_by_axis_1e18_per_ohm_m_s": {"a": {"300 K": 2.9e-05, "600 K": 0.015, "900 K": 0.15}, "c": {"300 K": 3.4e-05, "600 K": 0.016, "900 K": 0.16}}, "undoped_carriers_of_each_sign_per_cm3": {"300 K": 73000000000000.0, "600 K": 4.4e+16, "900 K": 5.4e+17}, "fermi_level_below_the_valence_band_top_eV": {"300 K": [-0.05, 0.02, 0.12, 0.38], "600 K": [-0.18, -0.06, 0.09, 0.37], "900 K": [-0.32, -0.15, 0.04, 0.35]}, "conductivity_mass_in_electron_masses": {"300 K": [0.45, 0.48, 0.55, 0.75], "600 K": [0.54, 0.55, 0.58, 0.78], "900 K": [0.61, 0.61, 0.64, 0.83]}, "seebeck_mass_in_electron_masses": {"300 K": [0.53, 0.6, 0.8, 1.1], "600 K": [0.74, 0.76, 0.84, 1.1], "900 K": [0.85, 0.86, 0.9, 1.1]}, "highest_power_factor_over_relaxation_time_1e10_W_per_m_K2_s": {"300 K": 5.3, "600 K": 17, "900 K": 31}, "doping_at_that_power_factor_per_cm3": {"300 K": 1e+20, "600 K": 3e+20, "900 K": 5e+20}, "seebeck_coefficient_at_that_power_factor_microvolt_per_K": {"300 K": 100, "600 K": 113, "900 K": 128}, "gap_of_these_bands_eV": 0.52}, "structure": {"cell": {"a": 6.398, "c": 12.418}, "sites": [["Ag", "2a", 0, 0, 0], ["Ag", "2c", 0, 0.5, 0.25], ["In", "2b", 0, 0, 0.5], ["Ga", "2d", 0, 0.5, 0.75], ["Te", "8g", 0.2373, 0.2573, 0.8697]], "relaxed_in": "r²SCAN+rVV10", "starting_structure": "a calculated one from the Materials Project"}, "ground_state": {"method": "r²SCAN+rVV10", "program": "dft", "energy_above_hull_meV_per_atom": 2, "magnetic_order": "none"}, "notes_on_the_results": {"notes": ["The undoped crystal's own electrons and holes change the coefficient by 10 μV/K or more up to 10¹⁸ per cm³ at 600 K and up to 10¹⁹ at 900 K, and the second set's often at heavier doping and lower temperature too. Those values hang on the gap, and on giving electrons and holes the same relaxation time. r²SCAN usually makes a gap too narrow. HSE06 gives these bands a gap of 0.93 eV.", "The bands have a gap of 0.52 eV, against a gap of 0.71 eV without spin–orbit coupling.", "Within 0.3 eV of their top, the valence bands have maxima at Γ (one valley) and at Γ (one valley, 0.07 eV lower)."]}, "run_times": {"this_property": ["r²SCAN single point, 2 runs (8 atoms): 10 s (36 k-points) and 18 s (144 k-points) on 4 vCPUs (AMD EPYC).", "r²SCAN single point with band energies, 2 runs (8 atoms, 5×5×5 k-mesh): 13 s (bands at 3 k-points) and 27 s (bands at 80 k-points) on 4 vCPUs (AMD EPYC).", "r²SCAN+SOC single point with band energies, 4 runs (8 atoms, 75 k-points): from 21 s (bands at 26 k-points) to 48 s (bands at 80 k-points) on 16 vCPUs (AMD EPYC), summing to 2.2 min.", "BoltzTraP2, band interpolation and Boltzmann transport (8 atoms, 12 bands, 193 irreducible k-points): 11 s on 4 vCPUs (AMD EPYC).", "BoltzTraP2, band interpolation and search for valleys (8 atoms, 12 bands, 193 irreducible k-points): 9 s on 4 vCPUs (AMD EPYC).", "Together these used 42 vCPU-minutes."]}}